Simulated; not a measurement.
{"formula": "La2Cu3SnGe4", "space_group": "P-4m2", "property": "Mössbauer parameters", "of": {"nucleus": "119Sn"}, "method": {"name": "r²SCAN", "program": "dft", "known_error": "In our tests its isomer shifts missed 27 measured ones by 0.12 mm/s on average, and its splittings were typically a quarter off, and too large for tin(II)."}, "notes": ["The parameters are for atoms at rest. Velocities are for the γ ray of 23.87 keV. The splitting has the sign of eQVzz, for the excited level's tabulated quadrupole moment Q of −132 mb (Stone, IAEA, INDC(NDS)-0833, 2021).", "The isomer shift is against CaSnO₃ or SnO₂, from the density at the nucleus by a straight line that is fitted to the measured shifts of 27 sites. How well it ranks similar crystals hasn't been tested.", "Spin–orbit coupling is left out, which can move the gradients at and beside Sn. In our tests it moved some heavy elements' by next to nothing, and Bi's in Bi₂Se₃ by over half.", "The remaining notes are on the crystal's structure and ground state.", "r²SCAN puts grey tin, the reference for Sn, about 0.1 eV per atom too far below white tin, the metal (against the real difference in Mehl et al., arXiv:2010.07168). So a metal's formation energy can be about 0.1 eV too high for each Sn atom, as our fit to measured intermetallics also finds, with a wide scatter. That changes its energy above the hull only where elemental Sn is a competing phase."], "values": {"sites": {"Sn": {"isomer_shift_mm_per_s": 1.98, "quadrupole_splitting_mm_per_s": 0.98, "Vzz_1e21_V_per_m2": -11.8, "asymmetry": 0, "Vzz_axis": "along c"}}}, "structure": {"cell": {"a": 4.383, "c": 10.259}, "sites": [["La", "2g", 0, 0.5, 0.267], ["Cu", "1a", 0, 0, 0], ["Cu", "2g", 0, 0.5, 0.6155], ["Sn", "1b", 0.5, 0.5, 0], ["Ge", "1c", 0.5, 0.5, 0.5], ["Ge", "1d", 0, 0, 0.5], ["Ge", "2g", 0, 0.5, 0.8483]], "relaxed_in": "r²SCAN", "starting_structure": "a calculated one from the Alexandria database"}, "ground_state": {"method": "r²SCAN", "program": "dft", "energy_above_hull_meV_per_atom": 116, "magnetic_order": "none"}, "notes_on_the_results": {"notes": ["By Löwdin's projections, Sn's valence shell holds 1.29 s and 2.59 p electrons, of which the p orbital along the axis of Vzz holds 0.90 electrons, and the two across it 0.84 each on average. These counts move charge from anions to cations, so they compare only between sites with like neighbours, and to about 0.03 electron. In our tests an imbalance of under 0.2 electron followed the gradient poorly. In a few test crystals an s electron was worth about +3.6 mm/s of shift, and a p electron −0.4."]}, "run_times": {"this_property": ["r²SCAN single point with electric field gradients, 2 runs (10 atoms): 20 s (968 k-points) and 28 s (2,028 k-points) on 16 vCPUs (AMD EPYC).", "r²SCAN single point (10 atoms, 432 k-points): 38 s on 4 vCPUs (AMD EPYC).", "Together these used 15 vCPU-minutes."]}}